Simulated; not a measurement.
{"formula": "La4As3O4", "space_group": "Amm2", "property": "surface energy and work function", "of": {"face": "(0 1 3)", "terminations": ["O, with O at 0.14 Å and As at 0.43 Å beneath it as cut", "2 O, with 2 As at 0.51 Å beneath it as cut"]}, "method": {"name": "r²SCAN on a slab", "program": "dft", "known_error": "In our r²SCAN tests, work functions were 0.2 eV too low on average and up to 0.7 (37 faces of 16 crystals), and five elements' mean surface energies within 21% of measurement; compounds' are untested."}, "notes": ["The surface stress is rough: in our test on one face of a metal, it went from 0.8 to 1.9 N/m with the mesh and the thickness.", "The cut breaks 11.8 La–As (3.33 to 3.48 Å) and 5.2 La–O (2.38 to 2.42 Å) bonds per nm², for the two new faces together.", "The slab's two sides differ, so its energy and stress are their means, and any pair of numbers is in the order of the terminations.", "The slab is bare and stoichiometric. A learned potential (PET-OMat) chose its cut and starting positions, from which r²SCAN relaxed it, with its middle held. A reconstruction may have been missed, and no other thickness was tried."], "caution": "Some of these results are doubtful; see the notes after them.", "values": {"mean_surface_energy_J_per_m2": 0.69, "work_function_eV": null, "mean_tensile_surface_stress_averaged_over_directions_N_per_m": 1.0, "outer_atoms_move_out_from_slab_middle_A": [{"O": -0.1}, {"O": -0.08}]}, "structure": {"cell": {"a": 8.21, "b": 4.137, "c": 13.882}, "sites": [["La", "2a", 0, 0, 0], ["La", "2b", 0.5, 0, 0.0103], ["La", "4c", 0.2418, 0, 0.678], ["As", "2a", 0, 0, 0.2995], ["As", "4c", 0.2633, 0, 0.3721], ["O", "2a", 0, 0, 0.5864], ["O", "2b", 0.5, 0, 0.6015], ["O", "4c", 0.2503, 0, 0.094]], "relaxed_in": "r²SCAN", "starting_structure": "a guess, made by putting other elements into another crystal's structure, and relaxing or resizing it with learned potentials", "slab": {"atoms": 44, "thickness_A": 12.3, "surface_cell": {"a": 8.21, "b": 9.31, "gamma": 90.0}}}, "ground_state": {"method": "r²SCAN", "program": "dft", "energy_above_hull_meV_per_atom": 0, "magnetic_order": "none"}, "notes_on_the_results": {"notes": ["The crystal has next to no gap, but the slab has one of 0.20 eV, and its Fermi level is taken at the middle of that. So its levels are unreliable, and aren't given as values."]}, "run_times": {"this_property": ["The learned potential PET-OMat, first guess at the structure, which DFT may not use (11 atoms): 10 s on 4 vCPUs (AMD EPYC).", "The learned potential PET-OMat, screening and relaxations of candidate slabs, 3 runs (at most 112 atoms): from 82 s (1 face) to 5.4 min (14 faces) on 16 vCPUs (AMD EPYC), summing to 8.3 min.", "r²SCAN relaxation in a fixed cell, 4 runs (cell with vacuum): from 78 s (22 atoms, 45 k-points, 7 steps) to 2.3 min (44 atoms, 27 k-points, 6 steps) on 16 vCPUs, summing to 6.7 min.", "r²SCAN single point, 8 runs: from 28 s (11 atoms, 896 k-points) to 2.4 min (44 atoms, 42 k-points, cell with vacuum) on 16 vCPUs, summing to 10 min.", "r²SCAN single point with band energies (44 atoms, 42 k-points, bands at 14 k-points, cell with vacuum): 2.7 min on 16 vCPUs (Intel Xeon).", "Together these used 7.4 vCPU-hours.", "These runs were for 4 cuts of its faces together."]}}